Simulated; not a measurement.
{"formula": "Y4RhSe2S", "space_group": "P2/m", "property": "optical response and colour of a metal", "method": {"name": "r²SCAN", "program": "dft", "known_error": "In our tests on 21 metals, its reflectance near 633 nm missed the measured one by 4 percentage points in the median, but by 19 to 28 in copper, TiN and AuAl₂, and in an earlier test by 38 in VN."}, "notes": ["The spectrum is that of independent particles, without local fields or spin–orbit coupling. The free electrons' damping isn't calculated, but taken as 0.1 eV. The transitions between bands are smeared by 0.1 eV, and their lifetimes, which would smooth peaks and dips, are left out.", "A reflectance is a flat surface's at normal incidence, and the colour is that of its mirror reflection in daylight. They and ε are means over polarisations. The film is free-standing and has that mean ε, and the sunlight is AM1.5G. The sphere is far smaller than the wavelength, and a value for a range is a mean over photon energy. The dip is the lowest clear local minimum from 390 to 750 nm, and its place is only rough.", "The lowest plasmon is taken as the first energy at which ε₁ rises through zero with an ε₂ under 2, or under 5 if that zero is sharp. The strongest peak of energy loss can lie far higher. Over 8 eV ε₁ often grazes zero, so the plasmon can be many eV wide, and another zero could have counted. Its energy hasn't been tested against measurement."], "structure": {"cell": {"a": 7.062, "b": 3.974, "c": 7.103, "beta": 109.2}, "sites": [["Y", "2m", 0.2517, 0, 0.7677], ["Y", "2n", 0.2324, 0.5, 0.2239], ["Rh", "1a", 0, 0, 0], ["Se", "1f", 0, 0.5, 0.5], ["Se", "1g", 0.5, 0, 0.5], ["S", "1e", 0.5, 0.5, 0]], "relaxed_in": "r²SCAN", "starting_structure": "a calculated one from the Alexandria database"}, "values": {"unscreened_plasma_energy_of_free_electrons_eV": 2.9, "least_unscreened_plasma_energy_over_polarisations_eV": 2.54, "polarisation_of_plasmon_and_onset": "in the direction in which the crystal conducts best", "lowest_plasmon_eV": 12.06, "interband_onset_eV": null, "reflectance_percent": {"450 nm": 35, "550 nm": 33, "633 nm": 24, "650 nm": 23}, "permittivity_at_633_nm": {"ε1": 6.4, "ε2": 4.1}, "dip_in_reflectance": {"wavelength_nm": 680, "reflectance_percent": 21}, "interband_ε2": {"0.5 eV": 45, "0.75 eV": 24, "1 eV": 11, "1.25 eV": 6.0, "1.5 eV": 4.0, "2 eV": 4.4, "3 eV": 7.1, "5 eV": 8.6}, "colour_CIELAB": {"L*": 63, "a*": -8, "b*": -4, "C*": 9}, "sunlight_absorbed_by_an_opaque_piece_percent": 58, "daylight_through_a_10_nm_film_percent": 48, "width_of_hyperbolic_range_eV": 0.0, "absorption_of_a_small_sphere_in_water_um2_per_um3": {"400 to 700 nm": 15, "700 to 1350 nm": 15}, "mean_interband_ε2_from_800_to_2500_nm": 16}, "ground_state": {"method": "r²SCAN", "program": "dft", "energy_above_hull_meV_per_atom": 30, "magnetic_order": "none"}, "notes_on_the_results": {"notes": ["The free electrons' plasma energy is 2.90 eV (3.2 along b, 3.0 at 50° from c and 2.5 at 31° from a). The plasmon is given for light polarised in the direction in which the crystal conducts best. That polarisation's ε₁ first rises through zero at 1.75 eV, but with an ε₂ of 4.2 that is too damped to count as a plasmon. With such a loss a zero counts only if its width is under a fifth of its energy, and this one's width is 0.45 eV. The lowest zero that is sharp, or has little loss, is the plasmon at 12.06 eV.", "Up to 8 eV, the mean ε₂ of the transitions between bands has local peaks of 9.9 at 2.6 eV and 9.7 at 5.6 eV. For light polarised in the direction in which the crystal conducts best, the ε₂ of the transitions between bands is already over 1 at 0.3 eV, the lowest energy that is looked at, so no onset is given. A clear window, in which it stays under 1 just above the plasmon, is looked for only where the plasmon lies under 5 eV.", "At 633 nm, depending on the polarisation, the reflectance runs from 21 to 28%, a contrast of 7 points.", "Between 0.5 and 5 eV, a small sphere of it in water absorbs with its most prominent peak at 1.38 eV, where its cross-section for each volume is 28 μm² per μm³ and ε is −3.3 + 2.9i for the polarisation that absorbs most. By 5 eV that cross-section has risen further, to 35. The sphere's plasmon needs ε₁ near −3.5 and a small ε₂.", "From 5.56 eV to 7.16 eV, ε₁ is negative for one polarisation and positive for another, and that is the widest of several such stretches. But to count as hyperbolic it has to be larger in size than ε₂ in both, and no such range is 0.05 eV wide. Within that stretch it comes nearest at 6.68 eV, where ε is −1.7 + 6.6i along b and 1.3 + 6.0i at 16° from a."]}, "run_times": {"this_property": ["r²SCAN single point with independent-particle optics (8 atoms, 324 k-points, 129 bands, k·p interpolation between the k-points): 2.2 min on 4 vCPUs (AMD EPYC)."]}}